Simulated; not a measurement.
{"formula": "CaFeHf2N4", "space_group": "Cmcm", "property": "altermagnetism and spin splitting", "method": {"name": "r²SCAN", "program": "dft", "known_error": "Its classing of a given order agreed with a second analysis for all 137 antiferromagnets in our tests, so it is as sure as the calculated order and structure."}, "notes": ["The values leave out spin–orbit coupling.", "The remaining notes are on the crystal's structure and ground state.", "r²SCAN can give a metal moments that are too large, or that the real one lacks, and can choose the wrong order."], "caution": "The crystal's structure or ground state is in some doubt; see the notes after the results.", "structure": {"cell": {"a": 3.224, "b": 10.93, "c": 11.161}, "sites": [["Ca", "4c", 0, 0.1023, 0.25], ["Fe", "4c", 0, 0.8353, 0.25], ["Hf", "8f", 0, 0.3678, 0.0491], ["N", "4a", 0, 0, 0], ["N", "4c", 0, 0.4343, 0.25], ["N", "8f", 0, 0.2637, 0.6097]], "relaxed_in": "r²SCAN", "starting_structure": "a calculated one from the Alexandria database"}, "values": {"is_altermagnet": false, "largest_spin_moment_within_a_sphere_μB": 2.71}, "ground_state": {"method": "r²SCAN", "program": "dft", "energy_above_hull_meV_per_atom": 69, "magnetic_order": "antiferromagnetic"}, "notes_on_the_results": {"notes": ["In the calculated order, spins are opposed in all of the Fe–Fe pairs at 3.22 Å. The real crystal's pattern can be another.", "It isn't an altermagnet, since a translation takes one spin's atoms to the other's, which makes the two spins' bands the same at every k-point. None of the orders that were searched is one.", "The remaining notes are on the crystal's structure and ground state.", "In its magnetic order, a distortion strains the crystal by up to 0.3% and shifts atoms by up to 0.04 Å, which is averaged out in the structure that is given.", "Without a U, r²SCAN may turn an insulating nitride with moments into a metal: in our tests HSE06 opened a gap of over 0.3 eV in 12 of 40 such metals."]}}